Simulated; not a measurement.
{"formula": "CaCu2Zn2", "space_group": "I4/mmm", "property": "optical response and colour of a metal", "method": {"name": "r²SCAN", "program": "dft", "known_error": "In our tests on 21 metals, its reflectance near 633 nm missed the measured one by 4 percentage points in the median, but by 19 to 28 in copper, TiN and AuAl₂, and in an earlier test by 38 in VN."}, "notes": ["The spectrum is that of independent particles, without local fields or spin–orbit coupling. The free electrons' damping isn't calculated, but taken as 0.1 eV. The transitions between bands are smeared by 0.1 eV, and their lifetimes, which would smooth peaks and dips, are left out.", "A reflectance is a flat surface's at normal incidence, and the colour is that of its mirror reflection in daylight. They and ε are means over polarisations. The film is free-standing and has that mean ε, and the sunlight is AM1.5G. The sphere is far smaller than the wavelength, and a value for a range is a mean over photon energy.", "r²SCAN puts the filled d bands of Cu too high, so any transitions from them begin too low, in a true metal by some tenths of an eV.", "The lowest plasmon is taken as the first energy at which ε₁ rises through zero with an ε₂ under 2, or under 5 if that zero is sharp. The strongest peak of energy loss can lie far higher. Over 8 eV ε₁ often grazes zero, so the plasmon can be many eV wide, and another zero could have counted. Its energy hasn't been tested against measurement."], "values": {"unscreened_plasma_energy_of_free_electrons_eV": 6.74, "least_unscreened_plasma_energy_over_polarisations_eV": 5.77, "polarisation_of_plasmon_and_onset": "across c", "lowest_plasmon_eV": 11.25, "interband_onset_eV": null, "reflectance_percent": {"450 nm": 70, "550 nm": 84, "633 nm": 86, "650 nm": 85}, "permittivity_at_633_nm": {"ε1": -21, "ε2": 8.9}, "interband_ε2": {"0.5 eV": 71, "0.75 eV": 60, "1 eV": 46, "1.25 eV": 33, "1.5 eV": 16, "2 eV": 7.6, "3 eV": 4.8, "5 eV": 3.8}, "plasmonic_quality_−ε1/ε2_at_633_nm": 2.4, "colour_CIELAB": {"L*": 93, "a*": -3, "b*": 9, "C*": 9}, "sunlight_absorbed_by_an_opaque_piece_percent": 18, "daylight_through_a_10_nm_film_percent": 37, "width_of_hyperbolic_range_eV": 0.0, "absorption_of_a_small_sphere_in_water_um2_per_um3": {"400 to 700 nm": 23, "700 to 1350 nm": 2.1}, "mean_interband_ε2_from_800_to_2500_nm": 45}, "structure": {"cell": {"a": 4.055, "c": 10.493}, "sites": [["Ca", "2a", 0, 0, 0], ["Cu", "4e", 0, 0, 0.386], ["Zn", "4d", 0, 0.5, 0.25]], "relaxed_in": "r²SCAN", "starting_structure": "a calculated one from the Alexandria database"}, "ground_state": {"method": "r²SCAN", "program": "dft", "energy_above_hull_meV_per_atom": 62, "magnetic_order": "none"}, "notes_on_the_results": {"notes": ["The free electrons' plasma energy is 6.74 eV (7.2 across c and 5.8 along c). The plasmon is given for light polarised across c, where the crystal conducts best. With the transitions between bands, the lowest plasmon lies at 11.25 eV, where that polarisation's ε₁ rises through zero and ε₂, with the free electrons' part, is 0.76.", "Up to 8 eV, the mean ε₂ of the transitions between bands has a local peak of 4.8 at 3.1 eV. For light polarised across c, the ε₂ of the transitions between bands is already over 1 at 0.3 eV, the lowest energy that is looked at, so no onset is given. A clear window, in which it stays under 1 just above the plasmon, is looked for only where the plasmon lies under 5 eV.", "At 633 nm, depending on the polarisation, it reflects 85% across c and 87% along c, a contrast of 3 points by the unrounded values.", "The absorption of a small sphere of it in water has no strong, clear peak between 0.5 and 5 eV, but rises to 124 μm² per μm³ by 5 eV. The sphere's plasmon needs ε₁ near −3.5 and a small ε₂.", "From 7.28 eV to 7.34 eV, ε₁ is negative for one polarisation and positive for another. But to count as hyperbolic it has to be larger in size than ε₂ in both, and no such range is 0.05 eV wide. Within that stretch it comes nearest at 7.32 eV, where ε is −0.43 + 2.1i across c and 0.01 + 2.2i along c."]}, "run_times": {"this_property": ["r²SCAN single point with independent-particle optics (5 atoms, 864 k-points, 71 bands, k·p interpolation between the k-points): 48 s on 4 vCPUs (Intel Xeon)."]}}